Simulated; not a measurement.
{"formula": "Ti3MoC4", "space_group": "R-3m", "property": "optical response and colour of a metal", "method": {"name": "r²SCAN", "program": "dft", "known_error": "In our tests on 21 metals, its reflectance near 633 nm missed the measured one by 4 percentage points in the median, but by 19 to 28 in copper, TiN and AuAl₂, and in an earlier test by 38 in VN."}, "notes": ["The spectrum is that of independent particles, without local fields or spin–orbit coupling. The free electrons' damping isn't calculated, but taken as 0.1 eV. The transitions between bands are smeared by 0.1 eV, and their lifetimes, which would smooth peaks and dips, are left out.", "A reflectance is a flat surface's at normal incidence, and the colour is that of its mirror reflection in daylight. They and ε are means over polarisations. The film is free-standing and has that mean ε, and the sunlight is AM1.5G. The sphere is far smaller than the wavelength, and a value for a range is a mean over photon energy. The dip is the lowest clear local minimum from 390 to 750 nm, and its place is only rough.", "The lowest plasmon is taken as the first energy at which ε₁ rises through zero with an ε₂ under 2, or under 5 if that zero is sharp. The strongest peak of energy loss can lie far higher. Over 8 eV ε₁ often grazes zero, so the plasmon can be many eV wide, and another zero could have counted. Its energy hasn't been tested against measurement."], "caution": "The crystal's structure or ground state is in some doubt; see the notes after the results.", "structure": {"cell": {"a": 3.056, "c": 30.126}, "sites": [["Ti", "3a", 0, 0, 0], ["Ti", "6c", 0, 0, 0.2504], ["Mo", "3b", 0, 0, 0.5], ["C", "6c", 0, 0, 0.1247], ["C", "6c", 0, 0, 0.375]], "relaxed_in": "r²SCAN", "starting_structure": "a calculated one, made by putting other elements into a structure from the Materials Project or the Crystallography Open Database and relaxing it with the learned potential PET-OMat"}, "values": {"unscreened_plasma_energy_of_free_electrons_eV": 3.97, "least_unscreened_plasma_energy_over_polarisations_eV": 3.85, "polarisation_of_plasmon_and_onset": "none, as they are those of the mean ε", "lowest_plasmon_eV": 12.31, "interband_onset_eV": null, "reflectance_percent": {"450 nm": 47, "550 nm": 43, "633 nm": 43, "650 nm": 43}, "permittivity_at_633_nm": {"ε1": 6.6, "ε2": 14}, "dip_in_reflectance": {"wavelength_nm": 620, "reflectance_percent": 43}, "interband_ε2": {"0.5 eV": 23, "0.75 eV": 66, "1 eV": 41, "1.25 eV": 20, "1.5 eV": 16, "2 eV": 14, "3 eV": 24, "5 eV": 13}, "colour_CIELAB": {"L*": 72, "a*": 2, "b*": -4, "C*": 5}, "sunlight_absorbed_by_an_opaque_piece_percent": 47, "daylight_through_a_10_nm_film_percent": 29, "width_of_hyperbolic_range_eV": 0.0, "absorption_of_a_small_sphere_in_water_um2_per_um3": {"400 to 700 nm": 9.9, "700 to 1350 nm": 6.7}, "mean_interband_ε2_from_800_to_2500_nm": 36}, "ground_state": {"method": "r²SCAN", "program": "dft", "energy_above_hull_meV_per_atom": 62, "magnetic_order": "none"}, "notes_on_the_results": {"notes": ["The free electrons' plasma energy is 3.97 eV (4.0 across c and 3.9 along c). The mean ε₁ first rises through zero at 0.48 eV, but with an ε₂ of 34 that is too damped to count as a plasmon. The lowest zero that is sharp, or has little loss, is the plasmon at 12.31 eV.", "Up to 8 eV, the mean ε₂ of the transitions between bands has local peaks of 69 at 0.8 eV and 24 at 3.0 eV. It is already over 1 at 0.3 eV, the lowest energy that is looked at, so no onset is given. A clear window, in which it stays under 1 just above the plasmon, is looked for only where the plasmon lies under 5 eV.", "At 633 nm, by axis, ε is 5.3 + 17i across c and 9.3 + 9.6i along c. Depending on the polarisation, it reflects 46% across c and 36% along c, a contrast of 10 points.", "The absorption of a small sphere of it in water has no strong, clear peak between 0.5 and 5 eV, but rises to 39 μm² per μm³ by 5 eV. The sphere's plasmon needs ε₁ near −3.5 and a small ε₂.", "From 5.00 eV to 5.30 eV, ε₁ is negative for one polarisation and positive for another, and that is the widest of several such stretches. But to count as hyperbolic it has to be larger in size than ε₂ in both, and no such range is 0.05 eV wide. Within that stretch it comes nearest at 5.12 eV, where ε is −0.68 + 12i across c and 0.78 + 13i along c.", "The remaining notes are on the crystal's structure and ground state.", "Another structure of this formula, one from Alexandria in space group I4/mmm, lies 20 meV per atom below the crystal."]}, "run_times": {"this_property": ["r²SCAN single point with independent-particle optics (8 atoms, 784 k-points, 48 empty bands): 8.3 min on 4 vCPUs (AMD EPYC)."]}}